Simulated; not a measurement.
{"formula": "LiCeSnCl6", "space_group": "P-31c", "property": "effective masses", "method": {"name": "r²SCAN+U without spin–orbit coupling or phonons, as the bare bands' conductivity masses, averaged over each edge's carriers at 300 K", "program": "The DFT code and BoltzTraP2 26.3.1"}, "notes": ["A carrier's mass is the harmonic mean over directions.", "The distance to the next band is the least at one k-point, among the states within 0.1 eV of the edge.", "A density-of-states mass is that of one band with both spins which would hold as many carriers.", "Spin–orbit coupling on its heavy atoms can change the masses markedly.", "The moments are held in their order, which a real crystal may have lost at 300 K. Another order, even of nearly the same energy, can halve or double a heavy mass.", "Values are capped at 50 mₑ. A heavier mass is only rough, and the interpolation's noise can make it far too light.", "These masses can depend strongly on the U, and with the same U two codes differed by a quarter in one of our tests. Real carriers in such a crystal may hop as small polarons, which are left out.", "The remaining notes are on the crystal's structure and ground state.", "In our tests on UO₂, CeO₂ and CeF₃, the gap in r²SCAN+U was about 1 to 3 eV too narrow (against the measured gaps in Chen and Kaltsoyannis, J. Phys. Chem. C 126, 11426, 2022; Lukens et al., Chemical Science, 2023; and Itoh et al., Journal of Luminescence, 2009).", "r²SCAN+U can choose the wrong magnetic order, or give one to a crystal that really has none."], "caution": "Some of these results are doubtful; see the notes after them.", "structure": {"cell": {"a": 6.817, "c": 12.401}, "sites": [["Li", "2c", "1/3", "2/3", 0.25], ["Ce", "2d", "2/3", "1/3", 0.25], ["Sn", "2b", 0, 0, 0], ["Cl", "12i", 0.0196, 0.3566, 0.1292]], "relaxed_in": "r²SCAN+U (U = 1 eV on Ce)", "starting_structure": "a calculated one from the Alexandria database"}, "values": {"electron_mass_mₑ": "over 50", "electron_masses_by_direction_mₑ": {"in the ab plane": "over 50", "along c": "over 50"}, "electron_density_of_states_mass_mₑ": 20, "effective_density_of_conduction_states_at_300_K_per_cm3": 2.2e+21, "conduction_bottom_at": "M", "distance_to_the_next_conduction_band_of_its_spin_eV": 0.0, "distance_to_the_conduction_bottom_of_the_other_spin_eV": 0.76, "hole_mass_mₑ": "over 50", "hole_masses_by_direction_mₑ": {"in the ab plane": "over 50", "along c": "over 50"}, "hole_density_of_states_mass_mₑ": 28, "effective_density_of_valence_states_at_300_K_per_cm3": 3.8e+21, "valence_top_at": "M", "distance_to_the_next_valence_band_of_its_spin_eV": 0.0, "distance_to_the_valence_top_of_the_other_spin_eV": 0.68}, "ground_state": {"method": "r²SCAN+U", "program": "dft", "energy_above_hull_meV_per_atom": 58, "magnetic_order": "ferromagnetic", "kind_of_order_is_decided_in_this_method": false}, "notes_on_the_results": {"notes": ["Electrons, whose edge lies at M: 87 mₑ in the ab plane and 69 along c, with a harmonic mean of 80. Their density-of-states mass, that of one band with both spins which would hold as many carriers as all their valleys do, is 19.9 mₑ. At the edge's own wavevector, the next band of its spin lies 0.04 eV higher. Among the states within 0.1 eV of the edge, that vertical distance falls to zero. The other spin's edge lies about 0.76 eV higher.", "Holes, whose edge lies at M: 23000 mₑ in the ab plane and 21000 along c, with a harmonic mean of 22000. Their density-of-states mass, that of one band with both spins which would hold as many carriers as all their valleys do, is 28.4 mₑ. Two bands of one spin meet at the edge, to within 5 meV. The other spin's edge lies about 0.68 eV lower.", "HSE06 puts the valence top at Γ, so the holes' masses may differ from these.", "The gap of these bands, 2.12 eV, is well under HSE06's, 4.21, so their edges may be other states than the real ones, or have other shapes.", "The conduction band may be cerium's 4f, which r²SCAN misplaces.", "A check of the slopes at some points suggests that the interpolation makes the electrons about 8% too heavy.", "The remaining notes are on the crystal's structure and ground state.", "The magnetic order is undecided, since the lowest states are too close to rank with confidence."], "on_the_method": {"known_error": "We have no test on magnets or on bands as narrow as its electrons' and holes', whose masses depend strongly on the functional and the U, and whose real carriers often hop as small polarons."}}, "run_times": {"this_property": ["r²SCAN+U single point with band energies, 4 runs (18 atoms, 75 k-points, spin-polarised): from 39 s (bands at 32 k-points) to 3.6 min (bands at 320 k-points) on 16 vCPUs (Intel Xeon), summing to 8.6 min.", "BoltzTraP2, band interpolation and Boltzmann transport (18 atoms, 8 bands, 24 irreducible k-points): 3 s on 4 vCPUs (AMD EPYC).", "Together these used 2.3 vCPU-hours."]}}